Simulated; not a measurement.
{"formula": "YZr7", "space_group": "Fm-3m", "property": "Bader charges", "method": {"name": "r²SCAN, with Bader's analysis of the density", "program": "our DFT code", "known_error": "In our tests on over 100 crystals, our DFT code's and VASP's mean charges of an element differed by 0.01 e in the median, and by about 0.3 e at most, in perchlorates, where our DFT code's match a calculation with all the electrons."}, "notes": ["Sites are numbered by element in the order of the structure's list, and are given only where an element's atoms differ by 0.05 e or more.", "A Bader charge is not an oxidation state: in a salt it's usually smaller, and in an alloy it also counts how the atoms share the space.", "Our own script averages the atoms' charges, and gives any maximum of the density on a bond between two like atoms of a non-metal or metalloid to those atoms.", "Electrons between the atoms, as in an electride, count as an atom's unless the density has a maximum there."], "structure": {"cell": {"a": 9.176}, "sites": [["Y", "4a", 0, 0, 0], ["Zr", "4b", 0.5, 0.5, 0.5], ["Zr", "24d", 0, 0.25, 0.25]], "relaxed_in": "r²SCAN", "starting_structure": "a calculated one from the Alexandria database"}, "values": {"mean_charges_e": {"Y": 1.0, "Zr": -0.14}, "charges_of_unlike_sites_e": {"Zr1": -0.08, "Zr2": -0.15}, "mean_basin_volumes_Å3": {"Y": 18.0, "Zr": 25.0}}, "ground_state": {"method": "r²SCAN", "program": "our DFT code", "energy_above_hull_meV_per_atom": 125, "magnetic_order": "none"}, "run_times": {"this_property": ["Our DFT code, r²SCAN single point with Bader charges (8 atoms, 8×8×8 k-mesh): 27 s on 4 vCPUs (Intel Xeon)."]}}